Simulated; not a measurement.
{"material": "amorphous Ta₆₀La₂₄Al₁₆ oxide", "family": "optical oxide films and glasses", "design": {"base": "Ta", "second": "La", "second_percent": 24, "third": "Al", "third_percent": 16, "fourth": null, "fourth_percent": 0}, "nominal_atomic_percent": {"Al": 5.16, "La": 7.74, "O": 67.74, "Ta": 19.35}, "method": "One cell of this glass, which learned potentials quenched from the melt and DFT then relaxed. One cell's values scatter about the glass's. Springs kept the hot anions from pairing. So fast a quench leaves more disorder than a real glass has, and the composition may really crystallise or unmix. VASP then calculated the cells in r²SCAN+rVV10 at one k-point, without spin. A cell counts as relaxed if no force is over 0.15 eV/Å. A learned potential proposes how the ions follow a strain or a field, and directions in which it slides are pinned. That can leave one cell's modulus a fifth too high. The moduli are Voigt's averages, an upper bound. Neighbours are counted within 1.32 times the cation's usual distance to its three nearest anions, and their means are over the cations. The mean bond length averages each kind of bond's median. The formation energy is from the elements' crystals and molecules, whose runs had their own cutoff and k-meshes, with no correction. The electrons' responses are plain r²SCAN's. The spectrum is of independent electrons on a finer mesh, with the empty bands raised by HSE06's shift. Tauc's line is fitted where α is 30,000 to 200,000 per cm, and no gap is given where it ends well below the cells' lowest transitions. The index is at 633 nm, from ε∞ in a finite field, with that spectrum's dispersion.", "check_against_measurements": {"summary": "Against measurements on dense films and bulk glasses of oxides and oxynitrides, this method's mean error, and its root-mean-square error in a change, were: density 1% low and 5% (45 cases); Young's modulus 18% low and 21% (29 cases); index 1% high and 3% (34 cases); dielectric constant κ 3% low and 37% (76 cases); Tauc gap 13% low and 23% (31 cases, and 1 with no value). Over amorphous materials of all sorts, they were 1% high and 2% for 50 bond lengths, and 1% high and 13% for 53 coordination numbers. No formation energy or thermal conductivity was compared.", "properties": {"density": {"bar": "met", "least_change_taken_as_resolved": "12%"}, "Young's modulus": {"bar": "missed, with an error in a change of 21% (23% among films), against a bar of 11% and 64% for predicting no change", "least_change_taken_as_resolved": "26%"}, "refractive index": {"bar": "missed, with an error in a change of 4.1% among films, against a bar of 3.5% and 19% for predicting no change", "least_change_taken_as_resolved": "7%"}, "dielectric constant κ": {"bar": "missed, with an error in a change of 37% (45% among films), against a bar of 15% and 90% for predicting no change", "least_change_taken_as_resolved": "57%"}, "Tauc gap": {"bar": "missed, with an error in a change of 23%, against a bar of 9% and 39% for predicting no change", "least_change_taken_as_resolved": "26%"}, "mean bond length": {"bar": "missed, with an error in a change of 2.7% among films, against a bar of 2% and 22% for predicting no change", "least_change_taken_as_resolved": "4%"}, "mean coordination number": {"bar": "missed, with an error in a change of 13% (15% among films), against a bar of 10% and 69% for predicting no change", "least_change_taken_as_resolved": "17%"}}}, "atoms_in_the_cell": {"Al": 5, "La": 8, "O": 67, "Ta": 19}, "density_g_per_cm3": 7.14, "youngs_modulus_gpa": 90.483, "mean_coordination": 6.094, "mean_bond_length_angstrom": 2.134, "formation_energy_ev_per_atom": -3.26, "static_dielectric_constant": 19.565, "refractive_index": 2.051, "tauc_gap_ev": 4.951, "bulk_modulus_gpa": 78.699, "shear_modulus_gpa": 34.578, "electronic_dielectric_constant": 4.064, "hse06_gap_between_levels_at_gamma_ev": 4.471, "failures": [], "structure_from_the_learned_potential": {"cubic_cell_side_angstrom": 11.051, "positions_angstrom": {"Al": [[3.343, 8.121, 8.517], [2.936, 8.795, 5.456], [6.978, 6.714, 7.454], [1.604, 3.862, 7.619], [0.988, 0.923, 7.491]], "La": [[7.786, 5.525, 10.731], [0.59, 6.501, 10.441], [0.363, 3.079, 1.239], [5.183, 0.63, 3.328], [1.527, 6.153, 4.233], [10.453, 2.225, 4.933], [6.513, 3.341, 5.942], [3.838, 4.98, 1.484]], "O": [[4.466, 2.199, 5.077], [10.247, 1.399, 7.348], [0.634, 2.805, 8.794], [6.208, 6.573, 1.031], [1.362, 8.741, 4.603], [9.775, 8.839, 3.929], [3.088, 10.111, 10.869], [6.917, 5.639, 5.924], [5.514, 5.865, 3.416], [10.908, 7.967, 6.829], [7.812, 1.48, 6.275], [9.816, 0.038, 4.68], [6.772, 10.285, 7.263], [4.34, 9.953, 5.276], [8.249, 10.212, 9.24], [7.057, 10.419, 4.481], [2.617, 8.272, 7.011], [1.259, 10.944, 8.85], [5.629, 7.715, 6.769], [5.569, 9.103, 0.011], [9.835, 4.088, 10.339], [6.467, 7.885, 4.562], [7.086, 2.867, 0.231], [6.125, 0.512, 9.681], [5.325, 8.997, 2.602], [4.965, 1.477, 1.028], [1.96, 2.211, 6.762], [9.618, 6.694, 8.985], [9.325, 4.29, 7.381], [10.839, 6.646, 2.736], [6.661, 5.422, 8.599], [8.526, 7.375, 6.932], [1.628, 1.96, 4.021], [4.584, 9.393, 8.583], [9.458, 9.931, 7.045], [7.25, 7.999, 8.99], [3.276, 7.404, 1.41], [2.99, 4.16, 8.571], [8.221, 6.483, 3.074], [4.143, 6.619, 9.018], [2.599, 2.615, 1.483], [8.8, 4.147, 1.854], [0.015, 4.095, 3.322], [6.434, 2.842, 3.236], [4.559, 4.966, 6.479], [7.309, 0.546, 2.116], [7.989, 8.878, 2.166], [9.999, 10.244, 1.787], [1.576, 4.98, 0.752], [3.395, 10.683, 2.154], [4.946, 4.239, 10.519], [8.471, 1.855, 9.049], [10.299, 5.826, 5.234], [0.894, 10.836, 6.118], [10.55, 9.077, 9.637], [1.628, 4.4, 5.872], [0.635, 5.428, 8.038], [5.626, 2.955, 8.396], [2.006, 8.246, 9.682], [1.131, 0.576, 0.388], [3.61, 1.719, 9.998], [8.649, 3.796, 4.595], [0.568, 8.581, 0.884], [3.102, 4.421, 3.717], [9.391, 1.655, 2.723], [3.617, 7.309, 4.741], [9.36, 7.114, 0.527]], "Ta": [[7.717, 2.49, 1.997], [10.212, 6.166, 7.098], [9.433, 5.098, 3.534], [8.773, 10.657, 3.078], [10.852, 9.463, 5.472], [9.138, 8.591, 8.502], [2.753, 3.001, 4.978], [6.671, 7.502, 2.584], [6.185, 9.679, 9.39], [8.465, 0.486, 7.659], [6.07, 9.402, 5.72], [3.05, 1.02, 0.642], [4.669, 4.87, 8.661], [5.463, 2.212, 10.171], [1.143, 9.887, 10.358], [10.036, 8.182, 1.913], [5.215, 6.324, 5.215], [9.846, 3.129, 8.751], [4.045, 9.042, 1.2]]}}, "structure_relaxed_by_dft": {"cubic_cell_side_angstrom": 11.021, "positions_angstrom": {"Al": [[3.345, 8.164, 8.496], [2.928, 8.837, 5.459], [6.873, 6.757, 7.472], [1.606, 3.802, 7.603], [0.963, 1.0, 7.54]], "La": [[7.77, 5.483, 10.656], [0.551, 6.486, 10.347], [0.355, 3.084, 1.112], [5.195, 0.641, 3.345], [1.519, 6.154, 4.267], [10.601, 2.131, 4.807], [6.602, 3.383, 6.004], [3.803, 4.988, 1.468]], "O": [[4.59, 2.237, 5.093], [10.176, 1.502, 7.221], [0.687, 2.627, 8.739], [6.22, 6.563, 0.992], [1.357, 8.761, 4.612], [9.772, 8.795, 3.945], [3.063, 10.089, 10.845], [6.862, 5.682, 5.918], [5.49, 5.884, 3.376], [10.824, 7.86, 6.821], [7.607, 1.398, 6.42], [9.751, 0.015, 4.698], [6.867, 10.108, 7.281], [4.339, 9.978, 5.277], [8.281, 10.192, 9.303], [7.061, 10.377, 4.457], [2.566, 8.308, 7.01], [1.125, 10.876, 8.84], [5.524, 7.699, 6.74], [5.556, 9.175, 0.013], [9.907, 4.126, 10.279], [6.425, 7.851, 4.557], [7.073, 2.85, 0.173], [6.218, 0.597, 9.473], [5.344, 8.977, 2.585], [4.981, 1.442, 0.972], [2.055, 2.202, 6.756], [9.503, 6.644, 8.957], [8.974, 4.309, 7.346], [10.801, 6.572, 2.76], [6.582, 5.435, 8.576], [8.42, 7.397, 6.9], [1.838, 1.951, 4.017], [4.556, 9.462, 8.545], [9.509, 9.945, 7.107], [7.196, 7.983, 8.995], [3.291, 7.379, 1.444], [2.841, 4.332, 8.655], [8.196, 6.409, 3.085], [4.179, 6.676, 8.974], [2.619, 2.653, 1.437], [8.825, 4.088, 1.792], [0.081, 4.024, 3.261], [6.442, 2.839, 3.16], [4.501, 4.931, 6.485], [7.285, 0.506, 2.085], [8.001, 8.823, 2.178], [10.003, 10.171, 1.771], [1.549, 5.005, 0.713], [3.396, 10.679, 2.161], [4.905, 4.213, 10.484], [8.611, 1.925, 9.105], [10.239, 5.733, 5.201], [0.869, 10.883, 6.116], [10.523, 8.935, 9.664], [1.67, 4.409, 5.888], [0.297, 5.068, 7.999], [5.536, 3.004, 8.339], [2.015, 8.227, 9.671], [1.124, 0.584, 0.405], [3.597, 1.663, 9.934], [8.702, 3.689, 4.553], [0.595, 8.51, 0.911], [3.173, 4.487, 3.763], [9.395, 1.589, 2.673], [3.594, 7.342, 4.745], [9.34, 7.052, 0.54]], "Ta": [[7.715, 2.431, 1.932], [9.98, 6.094, 7.02], [9.44, 5.01, 3.463], [8.76, 10.6, 3.059], [10.818, 9.457, 5.508], [9.102, 8.568, 8.503], [2.878, 3.038, 5.023], [6.658, 7.448, 2.581], [6.178, 9.693, 9.345], [8.472, 0.522, 7.746], [6.069, 9.375, 5.71], [3.05, 1.02, 0.645], [4.603, 4.886, 8.628], [5.438, 2.216, 10.108], [1.118, 9.843, 10.372], [10.012, 8.122, 1.927], [5.154, 6.298, 5.193], [9.898, 3.235, 8.64], [4.037, 9.03, 1.212]]}}, "run_times": ["melt and quench on the learned potential PET-MAD-S 1.6 (with VASP's single points, to correct its pressure), 6 runs (99 to 100 atoms): 6,842 to 9,195 s each on 4 vCPUs (AMD EPYC).", "r²SCAN+rVV10 relaxation in VASP, 6 runs (99 to 100 atoms): 665 to 5,105 s each on 16 vCPUs (AMD EPYC).", "r²SCAN response to a field in VASP, 4 runs (99 to 100 atoms): 2,914 to 3,597 s each on 16 vCPUs (AMD EPYC).", "r²SCAN+rVV10 force constants in VASP, 4 runs (99 to 100 atoms): 870 to 1,198 s each on 16 vCPUs (AMD EPYC).", "r²SCAN+rVV10 elastic constants in VASP, 6 runs (99 to 100 atoms): 1,169 to 4,276 s each on 16 vCPUs (AMD EPYC, Intel Xeon).", "HSE06 levels in VASP, 4 runs (99 to 100 atoms): 320 to 437 s each on 16 vCPUs (AMD EPYC, Intel Xeon).", "r²SCAN optical spectrum in VASP, 4 runs (99 to 100 atoms): 879 to 1,413 s each on 16 vCPUs (AMD EPYC)."]}